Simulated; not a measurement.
{"formula": "ScTaCo4", "space_group": "F-43m", "property": "relaxed structure and formation energy", "method": {"name": "r²SCAN", "program": "dft", "known_error": "On magnetic metals in our tests, it missed measured formation enthalpies by 0.08 eV per atom and volumes by 2% on average. Its competing phases and elements may have used any of our builds. Put on one zero, their energies agreed within 0.13 meV per atom in nine of ten, but about one magnetic run in fifty ended in another state."}, "notes": ["A learned potential took the relaxation's first steps, and DFT finished it. No distortion of lower symmetry was looked for, except any that an order of spins or orbitals brings, so the crystal may be unstable against one.", "The values with spin–orbit coupling rest on a further run, with no atom moved and the spins started along c. All the others leave it out.", "The hull is built from a list of measured and predicted phases of these elements, in the same method. Most of those were relaxed by a learned potential and then loosely by DFT, which in a few left the potential's cell as it was.", "In our tests the cohesive energies of 22 transition metals missed by 0.4 eV per atom on average, and a compound carries its elements' errors in proportion.", "The states at the Fermi level are averaged over about 0.1 eV.", "The formation energy is relative to hcp Sc (ferromagnetic in r²SCAN, unlike the real metal; the moments lower that metal by about 40 meV per Sc atom), bcc Ta and ferromagnetic fcc Co (lower in r²SCAN than its usual form).", "Our list of phases has no other structure of this formula, so none was compared.", "r²SCAN puts the magnetic metals Cr, Fe and Co too low in energy beside many of their compounds, so one that has been made can seem unstable, most of all where that element is among its competing phases. In our tests, the formation energies of CoSb, Co₂P, Zr₂Co, HfCo₂, FeGe, FeSi and Cr₃Si lay about 0.1 to 0.2 eV per atom above measured ones, but those of Pt's alloys with Cr or Fe (CrPt₃, FePt, FePt₃ and Fe₃Pt) lay about as far below.", "r²SCAN can give a metal moments that are too large, or that the real one lacks, and can choose the wrong order."], "structure": {"cell": {"a": 6.801}, "sites": [["Sc", "4a", 0, 0, 0], ["Ta", "4c", 0.25, 0.25, 0.25], ["Co", "16e", 0.625, 0.625, 0.625]], "relaxed_in": "r²SCAN", "before_relaxation": {"source": "a calculated one from the Alexandria database", "space_group": "F-43m", "cell": {"a": 6.77}, "sites": [["Sc", "4a", 0, 0, 0], ["Ta", "4c", 0.25, 0.25, 0.25], ["Co", "16e", 0.6255, 0.6255, 0.6255]]}}, "values": {"formation_energy_eV_per_atom": -0.137, "energy_above_hull_meV_per_atom": 70, "cohesive_energy_eV_per_atom": 5.29, "band_gap_eV": 0.0, "states_at_fermi_level_per_eV_per_atom": 0.6, "unenhanced_sommerfeld_coefficient_mJ_per_K2_per_mol_of_atoms": 1.41, "density_g_per_cm3": 9.75, "volume_Å3_per_atom": 13.11, "magnetic_order": "ferromagnetic", "kind_of_order_is_decided_in_this_method": true, "net_moment_μB_per_formula_unit": 4.27, "formation_energy_with_spin_orbit_eV_per_atom": -0.139, "band_gap_with_spin_orbit_eV": 0.0, "states_at_fermi_level_with_spin_orbit_per_eV_per_atom": 0.61, "dimensions_of_bonding": 3, "is_polar": false, "nearest_neighbours_Å": {"Co–Co": 2.4, "Sc–Co": 2.82, "Ta–Co": 2.82}, "neighbours": {"Sc": "12 Co at 2.82 Å and 4 Ta at 2.95 Å", "Ta": "12 Co at 2.82 Å and 4 Sc at 2.95 Å", "Co": "6 Co (3 at 2.40 and 3 at 2.41 Å), 3 Ta at 2.82 Å and 3 Sc at 2.82 Å [icosahedron]"}, "lowest_mixture_of_other_formulas": [{"formula": "ScCo2", "space_group": "Fd-3m", "share_of_atoms": 0.5, "formation_energy_eV_per_atom": -0.275, "structure_is_from": "the Materials Project"}, {"formula": "TaCo", "space_group": "Pm-3m", "share_of_atoms": 0.333, "formation_energy_eV_per_atom": -0.207, "structure_is_from": "the Materials Project"}, {"formula": "Co", "share_of_atoms": 0.167}], "energy_above_that_mixture_meV_per_atom": 70}, "run_times": {"relaxation_and_ground_state": ["The learned potential PET-OMat, first guess at the structure, which DFT may not use (6 atoms): 8 s on 4 vCPUs (Intel Xeon).", "r²SCAN single point, 2 runs (6 atoms, spin-polarised): 16 s (5×5×5 k-mesh) and 29 s (8×8×8 k-mesh, light settings) on 4 vCPUs (Intel Xeon).", "r²SCAN relaxation (6 atoms, 8×8×8 k-mesh, spin-polarised, 5 steps): 20 s on 4 vCPUs (Intel Xeon).", "r²SCAN relaxation, 3 runs (spin-polarised): from 15 s (6 atoms, 8×8×8 k-mesh, 8 steps) to 16 s (6 atoms, 8×8×8 k-mesh, 2 steps) on 16 vCPUs, summing to 47 s.", "r²SCAN single point, 9 runs: from 9 s (6 atoms, 8×8×8 k-mesh, light settings) to 55 s (12 atoms, 256 k-points, spin-polarised, light settings) on 4 vCPUs (Intel Xeon), summing to 5.0 min.", "r²SCAN single point (12 atoms, 784 k-points, spin-polarised): 18 s on 16 vCPUs (Intel Xeon).", "r²SCAN single point with band energies (6 atoms, 10×10×10 k-mesh, bands at 108 k-points, spin-polarised): 46 s on 4 vCPUs (Intel Xeon).", "r²SCAN single point with density of states (6 atoms, 6×6×6 k-mesh, 12×12×12 k-mesh for the density of states, spin-polarised): 21 s on 4 vCPUs (Intel Xeon).", "r²SCAN+SOC single point with density of states (6 atoms, 6×6×6 k-mesh, 12×12×12 k-mesh for the density of states): 28 s on 16 vCPUs (Intel Xeon).", "Together these used 54 vCPU-minutes."]}}